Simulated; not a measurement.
{"formula": "Sc4CoRu2In", "space_group": "R-3m", "property": "magnetic moments under pressure", "method": {"name": "r²SCAN, from cells of slightly less and more volume with the shape and atoms relaxed, at 0 K", "program": "dft", "known_error": "In our tests of r²SCAN on three strongly magnetic metals, the net moment's fall with pressure was within 12% of the measured one in two of them, but three times too small in YFe₂, and in 29 crystals whose d ln m/d ln V was 1 or more, another meta-GGA found no magnetic order in half, and typically differed by a factor of two in the rest."}, "notes": ["The remaining notes are on the crystal's structure and ground state.", "r²SCAN puts the magnetic metals Cr, Fe and Co too low in energy beside many of their compounds, so one that has been made can seem unstable, most of all where that element is among its competing phases.", "A non-collinear magnetic order, of which none was calculated, may be lower.", "r²SCAN can give a metal moments that are too large, or that the real one lacks, and can choose the wrong order."], "caution": "The crystal's structure or ground state is in some doubt; see the notes after the results.", "values": {"log_moment_slope_with_log_volume": 2.06, "hydrostatic_bulk_modulus_GPa": 115}, "structure": {"cell": {"a": 4.623, "c": 22.723}, "sites": [["Sc", "6c", 0, 0, 0.1165], ["Sc", "6c", 0, 0, 0.369], ["Co", "3a", 0, 0, 0], ["Ru", "6c", 0, 0, 0.249], ["In", "3b", 0, 0, 0.5]], "relaxed_in": "r²SCAN", "starting_structure": "a calculated one from the Alexandria database"}, "ground_state": {"method": "r²SCAN", "program": "dft", "energy_above_hull_meV_per_atom": 65, "magnetic_order": "antiferromagnetic"}, "notes_on_the_results": {"notes": ["With 2% less and more volume (steps of 0.02 in ln V), and the shape and atoms relaxed, in the same magnetic order, the pressure changes by +2.39 and −2.20 GPa, which is a bulk modulus of 115 GPa. Each 1% of volume changes a by 0.33% and c by 0.33%.", "The integral of the spin density's size, which is 0.30 μB per atom, changes by −4.22% when squeezed and by +4.03% when stretched, so d ln m/d ln V is 2.06.", "The remaining notes are on the crystal's structure and ground state.", "In its magnetic order, a distortion strains the crystal by up to 0.6%, which is averaged out in the structure that is given."]}, "run_times": {"this_property": ["r²SCAN relaxation in a fixed cell, 9 runs (16 atoms, 384 k-points, spin-polarised): from 37 s (2 steps) to 1.8 min (3 steps) on 16 vCPUs, summing to 12 min."]}}